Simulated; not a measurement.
{"formula": "C6H18ClN3O7S", "space_group": "P31c", "property": "spin–orbit splittings at the band edges", "method": {"name": "r²SCAN with spin–orbit coupling", "program": "dft", "known_error": "In our tests on 11 semiconductors with no atom heavier than tellurium, r²SCAN's split-off energies were typically 5% under the measured ones (in Carrier and Wei, arXiv:cond-mat/0403409), while its gaps are usually too narrow, and its spin splittings have had only one test against measurement (Sakano et al., arXiv:1205.3005)."}, "notes": ["The bands, and so the gap, were made self-consistent with spin–orbit coupling, with no atom moved.", "Coordinates of k are in the reciprocal axes of the conventional cell.", "The remaining notes are on the crystal's structure and ground state.", "In a crystal of molecules, the gap in r²SCAN+rVV10 was typically 35 to 45% narrower than by G₀W₀ in our tests."], "values": {"r²SCAN_gap_without_the_coupling_eV": 5.7, "r²SCAN_gap_with_the_coupling_eV": 5.69, "valence_top_at": "near k = (0.5, −0.04, 0.08)", "conduction_bottom_at": "Γ", "valence_spin_splitting_meV": 6, "valence_spin_splitting_coefficient_α_eV_Å": 0.05, "conduction_spin_splitting_meV": 0, "conduction_spin_splitting_coefficient_α_eV_Å": "under 0.05"}, "structure": {"cell": {"a": 8.295, "c": 9.454}, "sites": [["C", "6c", 0.0001, 0.1795, 0], ["C", "6c", 0.0006, 0.8278, 0.0482], ["H", "6c", 0.0013, 0.2963, 0.556], ["H", "6c", 0, 0.8257, 0.1639], ["H", "6c", 0.0323, 0.6665, 0.3921], ["H", "6c", 0.0362, 0.3328, 0.3295], ["H", "6c", 0.1049, 0.6474, 0.5525], ["H", "6c", 0.125, 0.6641, 0.0145], ["O", "2b", "1/3", "2/3", 0.0604], ["O", "6c", 0.0049, 0.2075, 0.8522], ["O", "6c", 0.1378, 0.5631, 0.2678], ["N", "6c", -0.0019, 0.6578, -0.002], ["S", "2b", "1/3", "2/3", 0.2199], ["Cl", "2b", "1/3", "2/3", 0.6653]], "relaxed_in": "r²SCAN+rVV10", "starting_structure": "a measured one from the Crystallography Open Database"}, "ground_state": {"method": "r²SCAN+rVV10", "program": "dft", "energy_above_hull_meV_per_atom": 119, "magnetic_order": "none"}, "notes_on_the_results": {"notes": ["Without the coupling, neither edge is a threefold level that lies clear of the other bands, so no split-off energy is given.", "Spins at the valence edge: the band's two branches lie 5.7 meV apart. The edge lies 0.066 Å⁻¹ from M, where time reversal makes them meet, and under 1 meV higher than the band there. Near M they part by 2αk, with a linear coefficient α of 0.05 eV Å along [0 2 −1] and next to nothing across it. The spins keep mostly to one axis, along [2 1 0]. Their component along it makes up 99% of their squared length, with each direction of k weighted by its splitting squared. The points that are equivalent to it, or nearly, have other axes, and over them all the share is 50%. Rashba's pattern makes up 60% of the spins' squared length, with the same weights.", "Spins at the conduction edge: the band's two branches lie within 1 meV of each other. Near Γ they have no splitting that is linear in k, or one with a coefficient under 0.05 eV Å."]}, "run_times": {"this_property": ["r²SCAN single point, 2 runs (72 atoms): 10 s (3×3×3 k-mesh) and 20 s (81 k-points) on 16 vCPUs (AMD EPYC).", "r²SCAN single point with band energies, 2 runs (72 atoms, 3×3×3 k-mesh): 26 s (bands at 38 k-points) and 33 s (bands at 33 k-points) on 16 vCPUs (AMD EPYC).", "r²SCAN+SOC single point with band energies (72 atoms, 3×3×3 k-mesh, with a search for the band edges over many further k-points): 98 s on 16 vCPUs (AMD EPYC).", "Together these used 50 vCPU-minutes."]}}